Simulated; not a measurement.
{"formula": "Ti4RuAg", "space_group": "P4/mmm", "property": "orbital make-up of the electronic states", "method": {"name": "r²SCAN, with Löwdin's projections of the states", "program": "our DFT code", "known_error": "In our tests on 61 crystals, our DFT code and VASP agreed within 0.05 eV on a centre and 1 point on a share nine times in ten, but another choice of orbitals often changes a share by 10 to 60% of itself, and typically moves a centre by 0.1 eV, or by 0.3 for an early metal's d and 0.7 for a metal's p."}, "notes": ["Our DFT code projects the states on free atoms' orbitals, made orthogonal by Löwdin's method, and our own script averages over energy, so counts and shares are approximate.", "A shell's centre is the mean energy of the middle 80% of its filled states, over all its element's atoms, and its marks are the means around their 10% and 90% points. Its count includes its share of the bonds, so a formally empty shell has one too.", "Energies are from the Fermi level, and states are counted down to −12 eV, or −17 for Ti 3d. A shell may have gaps between its marks, so its centre is a mean and needn't be a level. Weight in a distant band can pull a mark far out, and the centre too.", "Densities of states are of both spins, and are converged to about 5%, except beside narrow peaks and in dips. Those at the Fermi level are averaged over about 0.1 eV, so beside a steep edge they take in its tail.", "The rest of the states lies in shells that aren't named, such as most elements' outer s, or in no orbital, as between the atoms. Most metals' empty p shells aren't projected on, so their neighbours' counts and shares take in part of that weight."], "structure": {"cell": {"a": 3.026, "c": 10.619}, "sites": [["Ti", "2g", 0, 0, 0.316], ["Ti", "2h", 0.5, 0.5, 0.1449], ["Ru", "1a", 0, 0, 0], ["Ag", "1d", 0.5, 0.5, 0.5]], "relaxed_in": "r²SCAN", "starting_structure": "a calculated one, made by putting other elements into a structure from the Materials Project or the Crystallography Open Database and relaxing it with the learned potential PET-OMat"}, "values": {"filled_shells": {"Ti 3d": {"electrons_per_atom": 2.9, "centre_eV": -1.35, "lower_mark_eV": -3.6, "upper_mark_eV": -0.4}, "Ru 4d": {"electrons_per_atom": 7.4, "centre_eV": -2.79, "lower_mark_eV": -4.1, "upper_mark_eV": -1.2}, "Ag 4d": {"electrons_per_atom": 9.7, "centre_eV": -5.33, "lower_mark_eV": -6.0, "upper_mark_eV": -4.4}}, "states_at_the_fermi_level_per_eV_per_atom": 0.47, "mean_states_per_eV_per_atom_in_ranges_from_the_fermi_level": {"−1.5 to 0 eV": 1.11, "−0.3 to 0 eV": 0.58, "0 to 0.3 eV": 0.57, "0 to 1.5 eV": 1.0}, "shares_at_the_fermi_level_percent": {"Ti 3d": 69, "Ru 4d": 7, "Ag 4d": 1, "the rest": 23}, "states_at_the_fermi_level_per_eV_per_atom_of_its_element": {"Ti 3d": 0.49, "Ru 4d": 0.18, "Ag 4d": 0.039}}, "ground_state": {"method": "r²SCAN", "program": "our DFT code", "energy_above_hull_meV_per_atom": 15, "magnetic_order": "none"}, "notes_on_the_results": {"notes": ["Within 1.5 eV of the Fermi level the density of states, per eV and atom and averaged over about 0.1 eV, is highest (2.13) at −0.70 eV. It stays above half of that from −0.93 to −0.33 eV. Within 1.5 eV of the Fermi level it is lowest (0.44) at +0.50 eV."]}, "run_times": {"this_property": ["Our DFT code, r²SCAN single point with density of states (6 atoms, 576 k-points, 3,388-point k-mesh for the density of states): 39 s on 4 vCPUs (AMD EPYC)."]}}